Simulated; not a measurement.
{"formula": "Sc4NiGa12", "space_group": "Im-3m", "property": "optical response and colour of a metal", "method": {"name": "r²SCAN", "program": "dft", "known_error": "In our tests on 21 metals, its reflectance near 633 nm missed the measured one by 4 percentage points in the median, but by 19 to 28 in copper, TiN and AuAl₂, and in an earlier test by 38 in VN."}, "notes": ["The spectrum is that of independent particles, without local fields or spin–orbit coupling. The free electrons' damping isn't calculated, but taken as 0.1 eV. The transitions between bands are smeared by 0.1 eV, and their lifetimes, which would smooth peaks and dips, are left out.", "A reflectance is a flat surface's at normal incidence, and the colour is that of its mirror reflection in daylight. They and ε are means over polarisations. The film is free-standing and has that mean ε, and the sunlight is AM1.5G. The sphere is far smaller than the wavelength, and a value for a range is a mean over photon energy.", "The lowest plasmon is taken as the first energy at which ε₁ rises through zero with an ε₂ under 2, or under 5 if that zero is sharp. The strongest peak of energy loss can lie far higher. Over 8 eV ε₁ often grazes zero, so the plasmon can be many eV wide, and another zero could have counted. Its energy hasn't been tested against measurement."], "values": {"unscreened_plasma_energy_of_free_electrons_eV": 3.39, "lowest_plasmon_eV": 14.69, "interband_onset_eV": null, "reflectance_percent": {"450 nm": 61, "550 nm": 62, "633 nm": 61, "650 nm": 62}, "permittivity_at_633_nm": {"ε1": -4.1, "ε2": 28}, "interband_ε2": {"0.5 eV": 117, "0.75 eV": 63, "1 eV": 65, "1.25 eV": 52, "1.5 eV": 32, "2 eV": 27, "3 eV": 19, "5 eV": 10}, "plasmonic_quality_−ε1/ε2_at_633_nm": 0.15, "colour_CIELAB": {"L*": 83, "a*": -1, "b*": 0, "C*": 1}, "sunlight_absorbed_by_an_opaque_piece_percent": 34, "daylight_through_a_10_nm_film_percent": 16, "absorption_of_a_small_sphere_in_water_um2_per_um3": {"400 to 700 nm": 11, "700 to 1350 nm": 3.5}, "mean_interband_ε2_from_800_to_2500_nm": 60}, "structure": {"cell": {"a": 8.252}, "sites": [["Sc", "8c", 0.25, 0.25, 0.25], ["Ni", "2a", 0, 0, 0], ["Ga", "12d", 0.25, 0, 0.5], ["Ga", "12e", 0.2861, 0, 0]], "relaxed_in": "r²SCAN", "starting_structure": "a calculated one from the Alexandria database"}, "ground_state": {"method": "r²SCAN", "program": "dft", "energy_above_hull_meV_per_atom": 10, "magnetic_order": "none"}, "notes_on_the_results": {"notes": ["With the transitions between bands, the lowest plasmon lies at 14.69 eV, where the mean ε₁ rises through zero and ε₂, with the free electrons' part, is 0.14.", "The mean ε₂ of the transitions between bands is already over 1 at 0.3 eV, the lowest energy that is looked at, so no onset is given. A clear window, in which it stays under 1 just above the plasmon, is looked for only where the plasmon lies under 5 eV.", "The absorption of a small sphere of it in water has no strong, clear peak between 0.5 and 5 eV, but rises to 47 μm² per μm³ by 5 eV. The sphere's plasmon needs ε₁ near −3.5 and a small ε₂."]}, "run_times": {"this_property": ["r²SCAN single point with independent-particle optics (17 atoms, 6×6×6 k-mesh, 219 bands, k·p interpolation between the k-points): 1.8 min on 4 vCPUs (AMD EPYC)."]}}